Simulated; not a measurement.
{"formula": "Sr2ScGaO5", "space_group": "Ima2", "property": "Raman spectrum", "method": {"name": "harmonic modes at Γ, from force constants, Born charges and Raman tensors by perturbation theory in r²SCAN, with Placzek's formula for a powder's areas at 532 nm and 300 K, off resonance", "program": "The DFT code, with our own scripts for the modes, their symmetries and their areas", "known_error": "In our tests on 40 insulators, half of 110 measured Raman lines were met within 1.4%, and nine in ten within 7%; the line of largest area was the one that is measured strongest in 8 of 10 crystals (whose spectra we took from memory), and no efficiency was set against a measured one."}, "notes": ["Strongest means of largest area. Widths aren't calculated, and a narrow line may stand taller.", "Only a few kinds of bond are examined in naming a mode's motion, so it may also stretch others.", "Polar modes are given at their transverse frequencies, with only the Raman area that is scattered within about 15 cm⁻¹ of those. Their longitudinal and oblique waves scatter at other frequencies, and are left out of the lines, the total and the shares.", "Stability away from Γ wasn't calculated.", "The remaining notes are on the crystal's structure and ground state.", "The gap in r²SCAN is typically 20 to 30% too narrow, by our tests."], "values": {"lines_allowed_by_symmetry": 51, "strongest_line_cm-1": 700, "strongest_line_percent_of_area": 31, "strongest_line_efficiency_1e-9_per_cm_per_sr": 40, "total_efficiency_1e-9_per_cm_per_sr": 130, "lines": [{"frequency_cm-1": 89, "symmetry": "B1", "area_percent_of_strongest": 1, "kinetic_energy_and_motion": "Sr 87%"}, {"frequency_cm-1": 96, "symmetry": "A1", "area_percent_of_strongest": 20, "kinetic_energy_and_motion": "Sr 43%, Ga 32%, O 24%"}, {"frequency_cm-1": 101, "symmetry": "A2", "area_percent_of_strongest": "<1", "kinetic_energy_and_motion": "Sr 92%"}, {"frequency_cm-1": 110, "symmetry": "B2", "area_percent_of_strongest": 5, "kinetic_energy_and_motion": "Sr 93%"}, {"frequency_cm-1": 118, "symmetry": "A1", "area_percent_of_strongest": 18, "kinetic_energy_and_motion": "Sr 51%, O 29%, Ga 20%"}, {"frequency_cm-1": 121, "symmetry": "A2", "area_percent_of_strongest": 1, "kinetic_energy_and_motion": "Sr 97%"}, {"frequency_cm-1": 126, "symmetry": "B2", "area_percent_of_strongest": 3, "kinetic_energy_and_motion": "Sr 74%, Ga 17%"}, {"frequency_cm-1": 135, "symmetry": "B1", "area_percent_of_strongest": 1, "kinetic_energy_and_motion": "Sr 91%"}, {"frequency_cm-1": 147, "symmetry": "A2", "area_percent_of_strongest": "<1", "kinetic_energy_and_motion": "Sr 87%"}, {"frequency_cm-1": 153, "symmetry": "B1", "area_percent_of_strongest": 3, "kinetic_energy_and_motion": "O 91%"}, {"frequency_cm-1": 160, "symmetry": "B2", "area_percent_of_strongest": "<1", "kinetic_energy_and_motion": "Ga 39%, O 32%, Sr 25%"}, {"frequency_cm-1": 174, "symmetry": "B1", "area_percent_of_strongest": 4, "kinetic_energy_and_motion": "Sr 48%, Sc 24%, O 19%"}, {"frequency_cm-1": 175, "symmetry": "B2", "area_percent_of_strongest": 2, "kinetic_energy_and_motion": "O 48%, Ga 25%, Sr 23%"}, {"frequency_cm-1": 179, "symmetry": "A1", "area_percent_of_strongest": 23, "kinetic_energy_and_motion": "Sr 64%, O 29%"}, {"frequency_cm-1": 187, "symmetry": "A1", "area_percent_of_strongest": 13, "kinetic_energy_and_motion": "O 34%, Sr 30%, Ga 20%"}, {"frequency_cm-1": 195, "symmetry": "B2", "area_percent_of_strongest": 2, "kinetic_energy_and_motion": "Sc 41%, O 35%, Sr 23%"}, {"frequency_cm-1": 202, "symmetry": "A2", "area_percent_of_strongest": "<1", "kinetic_energy_and_motion": "O 64%, Ga 28%"}, {"frequency_cm-1": 202, "symmetry": "B1", "area_percent_of_strongest": 2, "kinetic_energy_and_motion": "O 85%"}, {"frequency_cm-1": 214, "symmetry": "A2", "area_percent_of_strongest": 4, "kinetic_energy_and_motion": "O 49%, Ga 43%"}, {"frequency_cm-1": 224, "symmetry": "A1", "area_percent_of_strongest": 2, "kinetic_energy_and_motion": "Sr 54%, Ga 25%, O 20%"}, {"frequency_cm-1": 225, "symmetry": "B1", "area_percent_of_strongest": 2, "kinetic_energy_and_motion": "Sc 39%, O 30%, Ga 29%"}, {"frequency_cm-1": 229, "symmetry": "B2", "area_percent_of_strongest": 1, "kinetic_energy_and_motion": "Sc 76%"}, {"frequency_cm-1": 240, "symmetry": "A1", "area_percent_of_strongest": 10, "kinetic_energy_and_motion": "O 67%, Ga 25%"}, {"frequency_cm-1": 258, "symmetry": "A2", "area_percent_of_strongest": "<1", "kinetic_energy_and_motion": "O 96%"}, {"frequency_cm-1": 272, "symmetry": "B2", "area_percent_of_strongest": 4, "kinetic_energy_and_motion": "O 49%, Ga 40%"}, {"frequency_cm-1": 276, "symmetry": "B1", "area_percent_of_strongest": "<1", "kinetic_energy_and_motion": "O 88%"}, {"frequency_cm-1": 284, "symmetry": "A1", "area_percent_of_strongest": 4, "kinetic_energy_and_motion": "O 92%"}, {"frequency_cm-1": 285, "symmetry": "A2", "area_percent_of_strongest": 2, "kinetic_energy_and_motion": "O 85%"}, {"frequency_cm-1": 305, "symmetry": "A1", "area_percent_of_strongest": 1, "kinetic_energy_and_motion": "Sc 55%, O 43%"}, {"frequency_cm-1": 308, "symmetry": "B1", "area_percent_of_strongest": 2, "kinetic_energy_and_motion": "O 77%"}, {"frequency_cm-1": 308, "symmetry": "B2", "area_percent_of_strongest": 1, "kinetic_energy_and_motion": "O 64%, Sc 35%"}, {"frequency_cm-1": 321, "symmetry": "B2", "area_percent_of_strongest": "<1", "kinetic_energy_and_motion": "O 79%"}, {"frequency_cm-1": 343, "symmetry": "A1", "area_percent_of_strongest": 18, "kinetic_energy_and_motion": "O 65%, Ga 33%"}, {"frequency_cm-1": 348, "symmetry": "B2", "area_percent_of_strongest": 8, "kinetic_energy_and_motion": "O 80%, Ga 17%"}, {"frequency_cm-1": 351, "symmetry": "A2", "area_percent_of_strongest": 9, "kinetic_energy_and_motion": "O 93%"}, {"frequency_cm-1": 377, "symmetry": "A1", "area_percent_of_strongest": 33, "kinetic_energy_and_motion": "O 95%"}, {"frequency_cm-1": 405, "symmetry": "B1", "area_percent_of_strongest": "<1", "kinetic_energy_and_motion": "Sc 66%, O 28%"}, {"frequency_cm-1": 407, "symmetry": "B2", "area_percent_of_strongest": "<1", "kinetic_energy_and_motion": "O 80%, Ga 20%"}, {"frequency_cm-1": 417, "symmetry": "A2", "area_percent_of_strongest": "<1", "kinetic_energy_and_motion": "Sc 85%"}, {"frequency_cm-1": 448, "symmetry": "B1", "area_percent_of_strongest": "<1", "kinetic_energy_and_motion": "O 66%, Sc 31%"}, {"frequency_cm-1": 453, "symmetry": "A2", "area_percent_of_strongest": 2, "kinetic_energy_and_motion": "O 100%"}, {"frequency_cm-1": 503, "symmetry": "A1", "area_percent_of_strongest": "<1", "kinetic_energy_and_motion": "O 92%"}, {"frequency_cm-1": 517, "symmetry": "B1", "area_percent_of_strongest": 3, "kinetic_energy_and_motion": "O 100%"}, {"frequency_cm-1": 530, "symmetry": "B2", "area_percent_of_strongest": "<1", "kinetic_energy_and_motion": "O 94%"}, {"frequency_cm-1": 600, "symmetry": "B2", "area_percent_of_strongest": "<1", "kinetic_energy_and_motion": "O 91%; stretches Ga–O"}, {"frequency_cm-1": 605, "symmetry": "A1", "area_percent_of_strongest": 1, "kinetic_energy_and_motion": "O 93%; stretches Ga–O"}, {"frequency_cm-1": 631, "symmetry": "A2", "area_percent_of_strongest": 6, "kinetic_energy_and_motion": "O 87%; stretches Ga–O"}, {"frequency_cm-1": 661, "symmetry": "B1", "area_percent_of_strongest": "<1", "kinetic_energy_and_motion": "O 82%, Ga 18%; stretches Ga–O"}, {"frequency_cm-1": 700, "symmetry": "A1", "area_percent_of_strongest": 100, "kinetic_energy_and_motion": "O 96%; stretches Ga–O"}, {"frequency_cm-1": 714, "symmetry": "B2", "area_percent_of_strongest": 3, "kinetic_energy_and_motion": "O 99%; stretches Ga–O"}, {"frequency_cm-1": 738, "symmetry": "A2", "area_percent_of_strongest": 3, "kinetic_energy_and_motion": "O 96%"}], "optical_modes_by_where_symmetry_allows_them": {"Raman": "12A2", "Raman and infrared": "13A1 + 12B1 + 14B2"}, "mean_electronic_permittivity": 3.65}, "structure": {"cell": {"a": 15.112, "b": 5.925, "c": 5.697}, "sites": [["Sr", "8c", 0.1116, 0.0205, 0], ["Sc", "4a", 0, 0, 0.4937], ["Ga", "4b", 0.25, 0.5722, 0.0238], ["O", "4b", 0.25, 0.6592, 0.3447], ["O", "8c", 0.012, 0.7465, 0.2459], ["O", "8c", 0.1441, 0.0663, 0.4721]], "relaxed_in": "r²SCAN", "starting_structure": "a calculated one from the Materials Project"}, "ground_state": {"method": "r²SCAN", "program": "dft", "energy_above_hull_meV_per_atom": 0, "magnetic_order": "none"}, "notes_on_the_results": {"notes": ["In the vibration at 700 cm⁻¹, with the largest move of an atom taken as 0.1 Å, the first-order changes of length include −0.01 to +0.11 Å for Ga–O (1.82 to 1.90 Å long, and changing most at 1.82), −0.08 to 0.00 Å for Sc–O (2.06 to 2.22 Å long, and changing most at 2.22) and −0.06 to +0.01 Å for Sr–O (2.50 to 2.75 Å long, and changing most at 2.50)."]}, "run_times": {"this_property": ["r²SCAN DFPT Γ-point phonons, permittivity and Born charges with their ground state (18 atoms, 32 k-points, further k-points of its own for the field's response): 6.7 min on 4 vCPUs (AMD EPYC 7R43).", "r²SCAN DFPT Raman tensors and χ⁽²⁾ with their ground state (18 atoms, 3×3×3 k-mesh, 5×5×5 k-mesh for the density and further k-points of its own for the field's response): 2.0 min on 16 vCPUs (AMD EPYC).", "Together these used 58 vCPU-minutes."]}}